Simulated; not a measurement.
{"formula": "Sr2Cu4GaGe3", "space_group": "P-4m2", "property": "optical response and colour of a metal", "method": {"name": "r²SCAN", "program": "dft", "known_error": "In our tests on 21 metals, its reflectance near 633 nm missed the measured one by 4 percentage points in the median, but by 19 to 28 in copper, TiN and AuAl₂, and in an earlier test by 38 in VN."}, "notes": ["The spectrum is that of independent particles, without local fields or spin–orbit coupling. The free electrons' damping isn't calculated, but taken as 0.1 eV. The transitions between bands are smeared by 0.1 eV, and their lifetimes, which would smooth peaks and dips, are left out.", "A reflectance is a flat surface's at normal incidence, and the colour is that of its mirror reflection in daylight. They and ε are means over polarisations. The film is free-standing and has that mean ε, and the sunlight is AM1.5G. The sphere is far smaller than the wavelength, and a value for a range is a mean over photon energy. The dip is the lowest clear local minimum from 390 to 750 nm, and its place is only rough.", "r²SCAN puts the filled d bands of Cu too high, so any transitions from them begin too low, in a true metal by some tenths of an eV.", "The lowest plasmon is taken as the first energy at which ε₁ rises through zero with an ε₂ under 2, or under 5 if that zero is sharp. The strongest peak of energy loss can lie far higher. Over 8 eV ε₁ often grazes zero, so the plasmon can be many eV wide, and another zero could have counted. Its energy hasn't been tested against measurement."], "structure": {"cell": {"a": 4.233, "c": 10.243}, "sites": [["Sr", "2g", 0, 0.5, 0.2449], ["Cu", "1a", 0, 0, 0], ["Cu", "1b", 0.5, 0.5, 0], ["Cu", "2g", 0, 0.5, 0.6308], ["Ga", "1c", 0.5, 0.5, 0.5], ["Ge", "1d", 0, 0, 0.5], ["Ge", "2g", 0, 0.5, 0.8749]], "relaxed_in": "r²SCAN", "starting_structure": "a calculated one from the Alexandria database"}, "values": {"unscreened_plasma_energy_of_free_electrons_eV": 5.5, "least_unscreened_plasma_energy_over_polarisations_eV": 4.84, "polarisation_of_plasmon_and_onset": "across c", "lowest_plasmon_eV": 13.53, "interband_onset_eV": null, "reflectance_percent": {"450 nm": 31, "550 nm": 61, "633 nm": 66, "650 nm": 66}, "permittivity_at_633_nm": {"ε1": -9.6, "ε2": 12}, "dip_in_reflectance": {"wavelength_nm": 430, "reflectance_percent": 26}, "interband_ε2": {"0.5 eV": 49, "0.75 eV": 35, "1 eV": 21, "1.25 eV": 19, "1.5 eV": 20, "2 eV": 10, "3 eV": 7.1, "5 eV": 7.5}, "plasmonic_quality_−ε1/ε2_at_633_nm": 0.83, "colour_CIELAB": {"L*": 82, "a*": -4, "b*": 28, "C*": 28}, "sunlight_absorbed_by_an_opaque_piece_percent": 35, "daylight_through_a_10_nm_film_percent": 43, "width_of_hyperbolic_range_eV": 0.0, "absorption_of_a_small_sphere_in_water_um2_per_um3": {"400 to 700 nm": 30, "700 to 1350 nm": 5.1}, "mean_interband_ε2_from_800_to_2500_nm": 27}, "ground_state": {"method": "r²SCAN", "program": "dft", "energy_above_hull_meV_per_atom": 45, "magnetic_order": "none"}, "notes_on_the_results": {"notes": ["The free electrons' plasma energy is 5.50 eV (5.8 across c and 4.8 along c). The plasmon is given for light polarised across c, where the crystal conducts best. That polarisation's ε₁ first rises through zero at 2.79 eV, but with an ε₂ of 5.8 that is too damped to count as a plasmon. The lowest zero that is sharp, or has little loss, is the plasmon at 13.53 eV. By axis, the lowest plasmons are: none under 8 eV (a zero at 2.79 eV is too damped) across c and 2.71 eV along c.", "Up to 8 eV, the mean ε₂ of the transitions between bands has a local peak of 10 at 4.0 eV. For light polarised across c, the ε₂ of the transitions between bands is already over 1 at 0.3 eV, the lowest energy that is looked at, so no onset is given. A clear window, in which it stays under 1 just above the plasmon, is looked for only where the plasmon lies under 5 eV.", "Between 0.5 and 5 eV, a small sphere of it in water absorbs with its most prominent peak at 2.57 eV, where its cross-section for each volume is 50 μm² per μm³ and ε is −1.9 + 3.6i for the polarisation that absorbs most. By 5 eV that cross-section has risen further, to 72. The sphere's plasmon needs ε₁ near −3.5 and a small ε₂.", "From 3.89 eV to 4.73 eV, ε₁ is negative for one polarisation and positive for another, and that is the widest of several such stretches. But to count as hyperbolic it has to be larger in size than ε₂ in both, and no such range is 0.05 eV wide. Within that stretch it comes nearest at 4.08 eV, where ε is −1.8 + 10i across c and 1.7 + 9.5i along c."]}, "run_times": {"this_property": ["r²SCAN single point with independent-particle optics (10 atoms, 300 k-points, 75-point k-mesh for the optics, 142 bands, k·p interpolation between the k-points): 1.7 min on 4 vCPUs (AMD EPYC)."]}}